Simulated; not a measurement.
{"title": "On amorphous SiO₂ with 4.1 F per nm², Al(CH₃)₃ hands one CH₃ to one Si atom, and leaves with one of the surface's halogen atoms", "sort": "barrier of a ligand exchange", "process": "A model of a step in thermal atomic layer etching. Materials and reagents are varied systematically, so this pair needn't be a known or workable etch.", "equation": "F* + Al(CH₃)₃ → CH₃* + AlF(CH₃)₂", "notation": "A star marks what is bound to the surface. Each gas is the one written molecule, though some would condense or form dimers, as those of Al and Ga do strongly.", "surface": "amorphous SiO₂ with 4.1 F per nm². The reacting atom is one of the top Si atoms, chosen for its bonds to F. It starts with 3 O and 1 F as neighbours, of which 1 F is terminal. Only paths that hand the ligand to that atom were searched.", "series": [{"series": "On fluorides and fluorinated surfaces, Al(CH₃)₃ hands one CH₃ to a metal atom, and leaves with one of the surface's halogen atoms", "what_changes": "the surface", "here": "amorphous SiO₂ with 4.1 F per nm²"}, {"series": "On amorphous SiO₂ with 4.1 F per nm², a reagent hands one CH₃ to one Si atom, and leaves with one of the surface's halogen atoms", "what_changes": "the reagent", "here": "Al(CH₃)₃"}, {"series": "On amorphous SiO₂ with 4.1 F per nm², M(CH₃)₃ hands one CH₃ to one Si atom, and leaves with one of the surface's halogen atoms", "what_changes": "the central atom M", "here": "Al"}, {"series": "On amorphous SiO₂ with 4.1 F per nm², Al(CH₃)₂L hands one L to one Si atom, and leaves with one of the surface's halogen atoms", "what_changes": "the ligand L", "here": "CH₃"}, {"series": "On amorphous SiO₂ with 4.1 F per nm², AlL₃ hands one L to one Si atom, and leaves with one of the surface's halogen atoms", "what_changes": "the ligand L", "here": "CH₃"}], "method": {"slab": "The slab was cut from a glass that the learned potential PET-MAD-S 1.6 quenched from the melt, and that r²SCAN+rVV10 relaxed to zero stress. Its lower part is held, and the cut bonds there are capped with H or OH. That potential chose which silanols to condense, and annealed the top, and r²SCAN+rVV10 then chose among several forms. F took the place of every silanol's OH, and one Si bears two. A search with that potential then led to a lower form of its top, which DFT confirmed and relaxed. For this record DFT relaxed all but the 43 held atoms of the slab's 95 (Si₂₉H₆O₅₄F₆), in a periodic cell of 12.05 by 12.04 Å at 91° (1.45 nm²) that is 27.5 Å high.", "dft": "Plane-wave PAW DFT, with a cutoff of 570 eV (around which the plane waves fade out), the Γ point alone, Gaussian smearing of 0.02 eV and a dipole correction. Each gas is one molecule in a box, at the same cutoff. Structures were converged on r²SCAN+rVV10's own forces, to 0.03 eV/Å unless a doubt says otherwise, by our optimiser, in which a learned potential only chooses the next point. Each energy is then a single point with a search for lower electronic states, magnetic ones included. The values in HSE06-D3(BJ), rev-vdW-DF2, RPBE and ωB97M-V are such single points on r²SCAN+rVV10's structures, and not those methods' own minima or saddles. RPBE has no dispersion term, so can put a state that dispersion binds, as it does a large adsorbed molecule, far too high.", "search": "Paths were searched with the potential PET-MAD (PET-MAD-S 1.6, learned from r²SCAN without spin), with D3(BJ) added. From 3 choices of reacting atoms it relaxed 224 poses with the bonds half made, tried to climb from 35 of them to saddles, and drove the bonds from 20 other starts, and found 37 paths, repeats included. 5 of the lowest paths were then tried in DFT. The record gives one that runs downhill from the gas if there is one, and otherwise the lowest, preferring those without side reactions. Each saddle has a negative curvature in DFT, and was followed down on both sides. A lower path, or another reaction altogether, may exist. Any barrier between the gas and the path's start wasn't searched for in DFT. Where a path's products lie above its saddle, it was ranked mostly by their energy in the potential. The potential also searched for deeper bound states, from about 30 starts in which the ligand had already passed. In r²SCAN+rVV10, none had a rise to the products over 0.1 eV above the path's largest.", "clusters": "A value “on a cluster” is the slab's in ωB97M-V, plus the named method's less ωB97M-V's on C3H13AlF2O3Si2, which is cut from each structure around the reacting atoms, with H on its 4 cut bonds. A gas is its own cluster. Those runs are the DFT code's, all-electron and scalar-relativistic, with the functionals in x2c-TZVPPall with added diffuse functions, and with no counterpoise correction. CCSD(T) is on restricted Hartree–Fock orbitals, with a frozen core and frozen natural orbitals, in x2c-TZVPPall, and MP2 adds the step to x2c-QZVPPall with diffuse functions, without extrapolating. Whatever the cluster leaves out, such as most of a molecule's binding by dispersion, stays the hybrid's. As a test of the cut, the change from r²SCAN+rVV10 to ωB97M-V in the barrier differs by 0.00 eV between cluster and slab, or 0% of that value.", "zero_point_terms": "They are harmonic, from the vibrations of 18 atoms at and around the reacting bonds, with all the others held.", "warnings": "The optimiser's points go through the program's interface for dynamics, which can warn of a trajectory's energy whenever the search jumps to an unrelated structure. A real change of electronic state at a given structure shows against its single point, and is then listed as a doubt."}, "known_errors": ["This sort missed our check against the temperatures at which chlorosilanes begin to exchange Cl for F on fluoride powders, which tests only an order. Over 14 cases, the path's highest point over the free reagent in r²SCAN+rVV10 put 16 of 22 like pairs (73%) in the measured order, where the mark was 75% and chance gives 50%. No other reagent or sort of surface was tested. Si(CH₃)₄, which doesn't react, lay above SiCl₄ on 5 of the 5 fluorides that have both values, where the mark was 5 of 6. No single step's measured barrier was found.", "A search with twice the effort and another seed led DFT to a highest saddle or a product over 0.1 eV lower in 8 of 28 repeated cases (by up to 1.19 eV), and to another sort of outcome in 3. On bare oxides alone, it found a lower one in 4 of 7. A finer k-mesh changed 14 cases' energies by 0.003 eV on average (0.4% of their mean size), and by at most 0.01.", "Molecules and crystals passed our check of the changes between like cases, against measured or tabulated enthalpies, which include the vibrations that these energies lack. r²SCAN+rVV10's mean errors, with their shares of the enthalpies' mean size, were 0.17 eV (5%) for 19 sublimations of halides, 0.10 eV (9%) for 13 gaseous dimers and adducts, 0.31 eV (33%) for 9 gas reactions that each exchange two to four F for Cl (half of it from InF₃ alone) and 0.33 eV (35%) for 4 reactions that form gaseous acetylacetonates. In the first two groups its values mostly lie above the enthalpies. On r²SCAN+rVV10's structures the four shares were 4, 8, 50 and 52% in HSE06-D3(BJ); 11, 10, 39 and 46% in rev-vdW-DF2; 43, 42, 41 and 53% in RPBE; 4, 5, 35 and 24% in ωB97M-V.", "Energies are electronic ones, extrapolated to no smearing, with no zero-point, thermal or entropy terms and no spin–orbit coupling. They hold for this slab and coverage, and the slab's size wasn't varied for this case."], "reacting_bonds": {"site_and_mechanism": "Al goes to a terminal F of the same Si atom", "bonds_to_form": ["C105–Si75", "Al96–F90"], "bonds_to_break": ["Al96–C105"], "bonds_free_to_break_or_stay": ["F90–Si75"]}, "outcome": "One saddle was found on the path.", "values": [{"quantity": "barrier", "definition": "The energy of the saddle less that of the path's start.", "eV": {"r²SCAN+rVV10": 0.83, "CCSD(T) on a cluster": 0.99, "HSE06-D3(BJ)": 0.92, "rev-vdW-DF2": 0.87, "RPBE": 0.89, "ωB97M-V": 0.91}, "agreement": "The slab's 4 methods with dispersion span 0.09 eV, or 11% of r²SCAN+rVV10's value.", "zero_point_term_to_add_eV": {"r²SCAN+rVV10": 0.04}}, {"quantity": "saddle's energy from the gas", "definition": "The energy of the saddle less that of the reactants apart. It's negative where the saddle lies below the gas's level.", "eV": {"r²SCAN+rVV10": 0.2, "CCSD(T) on a cluster": 0.37, "HSE06-D3(BJ)": 0.25, "rev-vdW-DF2": 0.34, "RPBE": 1.13, "ωB97M-V": 0.25}, "agreement": "The slab's 4 methods with dispersion agree on the sign, and span 0.14 eV, or 70% of r²SCAN+rVV10's value. RPBE, without dispersion, has the same sign as r²SCAN+rVV10.", "zero_point_term_to_add_eV": {"r²SCAN+rVV10": 0.08}}, {"quantity": "reverse barrier", "definition": "The energy of the saddle less that of the path's end.", "eV": {"r²SCAN+rVV10": 1.59, "CCSD(T) on a cluster": 1.72, "HSE06-D3(BJ)": 1.66, "rev-vdW-DF2": 1.66, "RPBE": 1.75, "ωB97M-V": 1.65}, "agreement": "The slab's 4 methods with dispersion span 0.07 eV, or 4% of r²SCAN+rVV10's value.", "zero_point_term_to_add_eV": {"r²SCAN+rVV10": 0.0}}, {"quantity": "largest rise", "definition": "Each method's own largest rise from one state to a later one, between the reactants and the products, among the states that it calculated. In r²SCAN+rVV10 it's from the path's start to the saddle.", "eV": {"r²SCAN+rVV10": 0.83, "CCSD(T) on a cluster": 0.99, "HSE06-D3(BJ)": 0.92, "rev-vdW-DF2": 0.87, "RPBE": 1.13, "ωB97M-V": 0.91}, "agreement": "The slab's 4 methods with dispersion span 0.09 eV, or 11% of r²SCAN+rVV10's value.", "zero_point_term_to_add_eV": {"r²SCAN+rVV10": 0.04}}, {"quantity": "adsorption energy", "definition": "The energy of the path's start less that of the reactants apart. It's negative where the gas binds, before it reacts. Only places near the reacting sites were searched.", "eV": {"r²SCAN+rVV10": -0.64, "CCSD(T) on a cluster": -0.62, "HSE06-D3(BJ)": -0.67, "rev-vdW-DF2": -0.53, "RPBE": 0.24, "ωB97M-V": -0.66}, "agreement": "The slab's 4 methods with dispersion agree on the sign, and span 0.14 eV, or 22% of r²SCAN+rVV10's value. RPBE, without dispersion, has the opposite sign to r²SCAN+rVV10.", "zero_point_term_to_add_eV": {"r²SCAN+rVV10": 0.04}}, {"quantity": "reaction energy", "definition": "The energy of the products apart less that of the reactants apart. It's negative where the step releases energy. The surface after was relaxed from this path's end, and may not be in its lowest form.", "eV": {"r²SCAN+rVV10": -0.7, "CCSD(T) on a cluster": -0.69, "HSE06-D3(BJ)": -0.72, "rev-vdW-DF2": -0.77, "RPBE": -0.71, "ωB97M-V": -0.72}, "agreement": "The slab's 4 methods with dispersion agree on the sign, and span 0.07 eV, or 10% of r²SCAN+rVV10's value. RPBE, without dispersion, has the same sign as r²SCAN+rVV10.", "zero_point_term_to_add_eV": {"r²SCAN+rVV10": 0.04}}, {"quantity": "reaction energy before anything leaves", "definition": "The energy of the path's end less that of the reactants apart.", "eV": {"r²SCAN+rVV10": -1.39, "CCSD(T) on a cluster": -1.36, "HSE06-D3(BJ)": -1.41, "rev-vdW-DF2": -1.31, "RPBE": -0.63, "ωB97M-V": -1.4}, "agreement": "The slab's 4 methods with dispersion agree on the sign, and span 0.10 eV, or 7% of r²SCAN+rVV10's value. RPBE, without dispersion, has the same sign as r²SCAN+rVV10.", "zero_point_term_to_add_eV": {"r²SCAN+rVV10": 0.08}}, {"quantity": "desorption energy of what leaves", "definition": "The energy of the products apart less that of the path's end. It includes the surface's relaxation afterwards, and no barrier to it was searched for.", "eV": {"r²SCAN+rVV10": 0.7, "CCSD(T) on a cluster": 0.67, "HSE06-D3(BJ)": 0.69, "rev-vdW-DF2": 0.55, "RPBE": -0.09, "ωB97M-V": 0.68}, "agreement": "The slab's 4 methods with dispersion agree on the sign, and span 0.15 eV, or 21% of r²SCAN+rVV10's value. RPBE, without dispersion, has the opposite sign to r²SCAN+rVV10.", "zero_point_term_to_add_eV": {"r²SCAN+rVV10": -0.04}}], "rate_constants": {"about": "log₁₀ of rates in s⁻¹ over one saddle at one site, by harmonic transition-state theory. Each takes its method's energies, and r²SCAN+rVV10's quantum vibrations of the atoms that the zero-point terms cover, with those under 50 cm⁻¹ raised to that. The spread is that of the methods with dispersion. It isn't the whole error, since tunnelling, other paths, anharmonic motion and the other atoms' entropy are left out. None is given where a barrier is too low for the theory, or from a molecule that the method binds by under 3kT. They haven't been checked against measurements, and aren't rates of growth or etching.", "tables": [{"of": "From the gas over the saddle. It's for a free site and an ideal gas at 1 Torr, and holds while adsorbed molecules mostly desorb again. None is given where they would mostly fill the site.", "rates": [{"celsius": 150, "log10_per_second": {"r²SCAN+rVV10": -4.4, "CCSD(T) on a cluster": -6.4, "HSE06-D3(BJ)": -5.0, "rev-vdW-DF2": -6.1, "RPBE": -15.4, "ωB97M-V": -5.0}, "spread_in_decades": 2.0}, {"celsius": 250, "log10_per_second": {"r²SCAN+rVV10": -3.7, "CCSD(T) on a cluster": -5.4, "HSE06-D3(BJ)": -4.2, "rev-vdW-DF2": -5.1, "RPBE": -12.7, "ωB97M-V": -4.2}, "spread_in_decades": 1.7}, {"celsius": 350, "log10_per_second": {"r²SCAN+rVV10": -3.3, "CCSD(T) on a cluster": -4.6, "HSE06-D3(BJ)": -3.6, "rev-vdW-DF2": -4.4, "RPBE": -10.8, "ωB97M-V": -3.7}, "spread_in_decades": 1.3}]}, {"of": "From the path's start over the saddle. The molecule can desorb instead, so this doesn't rank gases by how readily they react.", "rates": [{"celsius": 150, "log10_per_second": {"r²SCAN+rVV10": 0.5, "CCSD(T) on a cluster": -1.4, "HSE06-D3(BJ)": -0.5, "rev-vdW-DF2": 0.0, "RPBE": null, "ωB97M-V": -0.4}, "spread_in_decades": 1.9}, {"celsius": 250, "log10_per_second": {"r²SCAN+rVV10": 2.4, "CCSD(T) on a cluster": 0.9, "HSE06-D3(BJ)": 1.6, "rev-vdW-DF2": 2.0, "RPBE": null, "ωB97M-V": 1.7}, "spread_in_decades": 1.5}, {"celsius": 350, "log10_per_second": {"r²SCAN+rVV10": 3.7, "CCSD(T) on a cluster": 2.4, "HSE06-D3(BJ)": 3.0, "rev-vdW-DF2": 3.4, "RPBE": null, "ωB97M-V": 3.1}, "spread_in_decades": 1.3}]}, {"of": "Backwards from the path's end over the saddle. The molecule can desorb instead, so this doesn't rank gases by how readily they react.", "rates": [{"celsius": 150, "log10_per_second": {"r²SCAN+rVV10": -7.5, "CCSD(T) on a cluster": -9.1, "HSE06-D3(BJ)": -8.3, "rev-vdW-DF2": -8.3, "RPBE": null, "ωB97M-V": -8.2}, "spread_in_decades": 1.6}, {"celsius": 250, "log10_per_second": {"r²SCAN+rVV10": -3.9, "CCSD(T) on a cluster": -5.2, "HSE06-D3(BJ)": -4.6, "rev-vdW-DF2": -4.6, "RPBE": null, "ωB97M-V": -4.5}, "spread_in_decades": 1.3}, {"celsius": 350, "log10_per_second": {"r²SCAN+rVV10": -1.5, "CCSD(T) on a cluster": -2.6, "HSE06-D3(BJ)": -2.0, "rev-vdW-DF2": -2.0, "RPBE": null, "ωB97M-V": -1.9}, "spread_in_decades": 1.1}]}]}, "states": {"about": "All of these are r²SCAN+rVV10's, unless a key names another method. An atom's number is its place in the cell, and a bonded neighbour is any atom within about 1.3 times the sum of the covalent radii, which at a saddle can be a mere contact. Energies count from the surface before the step, with any arriving gas far away. An imaginary wavenumber is from DFT's curvature along a direction that the optimiser's model gave, so its size is a lower limit. Stiff vibrations are the harmonic ones above 1300 cm⁻¹, of the atoms around the reacting bonds alone. A slab's gap and edges are those of the whole thin slab at its k-points, surface states and underside included, so they aren't the material's own. Where a molecule has no bound empty level, its LUMO is a state of its box. The dipole is the whole cell's, and is positive where its positive end is on top.", "in_order": [{"state": "the surface before the step", "is": "a minimum", "lengths_Å": {"F90–Si75": 1.56}, "bonded_neighbours_Å": {"Si75": "F90 1.56, O89 1.61, O80 1.61, O73 1.61", "F90": "Si75 1.56"}, "bader_charges_e": {"Si75": 3.37, "F90": -0.85}, "gap_eV": {"r²SCAN+rVV10": 6.57, "HSE06-D3(BJ)": 7.71}, "band_edges_from_the_vacuum_eV": {"r²SCAN+rVV10": {"highest_filled": -9.01, "lowest_empty": -2.44}, "HSE06-D3(BJ)": {"highest_filled": -9.99, "lowest_empty": -2.28}}, "dipole_e_Å": -1.03}, {"state": "the arriving gas", "is": "a molecule of AlC₃H₉", "lengths_Å": {"Al96–C105": 1.95}, "bonded_neighbours_Å": {"Al96": "C97 1.95, C101 1.95, C105 1.95", "C105": "H108 1.09, H106 1.09, H107 1.10, Al96 1.95"}, "bader_charges_e": {"Al96": 2.35, "C105": -0.75}, "homo_lumo_gap_eV": {"r²SCAN+rVV10": 5.76, "HSE06-D3(BJ)": 6.42}}, {"state": "the path's start", "is": "a minimum", "energy_eV": -0.64, "lengths_Å": {"C105–Si75": 3.75, "Al96–F90": 2.5, "Al96–C105": 1.97, "F90–Si75": 1.59}, "bonded_neighbours_Å": {"Si75": "F90 1.59, O89 1.60, O73 1.60, O80 1.61", "F90": "Si75 1.59", "Al96": "C101 1.95, C97 1.96, C105 1.97", "C105": "H107 1.09, H106 1.10, H108 1.10, Al96 1.97"}, "bader_charges_e": {"Si75": 3.37, "F90": -0.88, "Al96": 2.37, "C105": -0.71, "sum over the atoms from the gas": 0.04}, "gap_eV": {"r²SCAN+rVV10": 4.1, "HSE06-D3(BJ)": 4.89}, "dipole_e_Å": -1.03}, {"state": "the saddle", "is": "a saddle", "energy_eV": 0.2, "lengths_Å": {"C105–Si75": 2.16, "Al96–F90": 1.84, "Al96–C105": 2.13, "F90–Si75": 1.73}, "angles_deg": {"Al96–C105–Si75": 83, "F90–Si75–C105": 86, "C105–Al96–F90": 84, "Si75–F90–Al96": 105}, "imaginary_wavenumber_per_cm": 56, "bonded_neighbours_Å": {"Si75": "O89 1.64, O73 1.64, O80 1.67, F90 1.73, C105 2.16", "F90": "Si75 1.73, Al96 1.84", "Al96": "F90 1.84, C101 1.93, C97 1.94, C105 2.13", "C105": "H106 1.09, H108 1.09, H107 1.11, Al96 2.13, Si75 2.16"}, "bader_charges_e": {"Si75": 3.31, "F90": -0.92, "Al96": 2.43, "C105": -0.81}, "gap_eV": {"r²SCAN+rVV10": 5.02, "HSE06-D3(BJ)": 5.83}, "dipole_e_Å": -0.73}, {"state": "the path's end", "is": "a minimum", "energy_eV": -1.39, "lengths_Å": {"C105–Si75": 1.82, "Al96–F90": 1.68, "Al96–C105": 4.4, "F90–Si75": 4.07}, "bonded_neighbours_Å": {"Si75": "O80 1.63, O89 1.63, O73 1.64, C105 1.82", "F90": "Al96 1.68", "Al96": "F90 1.68, F95 2.06, C97 1.94, C101 1.95", "C105": "H106 1.09, H108 1.09, H107 1.09, Si75 1.82"}, "bader_charges_e": {"Si75": 3.26, "F90": -0.9, "Al96": 2.46, "C105": -0.82}, "gap_eV": {"r²SCAN+rVV10": 4.26, "HSE06-D3(BJ)": 5.07}, "dipole_e_Å": -1.01, "other_bonds_since_the_reactants": "F95–Al96 formed"}, {"state": "the surface after the step", "is": "a minimum", "lengths_Å": {"C105–Si75": 1.83}, "stiff_vibrations_per_cm": [1446, 1451, 3045, 3121, 3125], "bonded_neighbours_Å": {"Si75": "O89 1.63, O80 1.63, O73 1.63, C105 1.83", "C105": "H108 1.09, H106 1.09, H107 1.09, Si75 1.83"}, "bader_charges_e": {"Si75": 3.26, "C105": -0.8}, "gap_eV": {"r²SCAN+rVV10": 6.57, "HSE06-D3(BJ)": 7.7}, "band_edges_from_the_vacuum_eV": {"r²SCAN+rVV10": {"highest_filled": -8.58, "lowest_empty": -2.01}, "HSE06-D3(BJ)": {"highest_filled": -9.54, "lowest_empty": -1.84}}, "dipole_e_Å": -0.68}, {"state": "the leaving gas", "is": "a molecule of AlC₂H₆F", "lengths_Å": {"Al96–F90": 1.66}, "bonded_neighbours_Å": {"F90": "Al96 1.66", "Al96": "F90 1.66, C101 1.94, C97 1.94"}, "bader_charges_e": {"F90": -0.89, "Al96": 2.41}, "homo_lumo_gap_eV": {"r²SCAN+rVV10": 6.15, "HSE06-D3(BJ)": 6.68}}]}, "structures": {"about": "Positions in Å of the reacting groups and the atoms that hold them, with the vacuum along +z. The minima and saddles are r²SCAN+rVV10's. The slab is periodic in its plane, so two bonded atoms may be printed a cell apart.", "the path's start": "O73 2.77 8.61 15.12; Si75 1.75 7.43 15.49; O80 0.35 8.04 16.00; O89 1.46 6.41 14.29; F90 2.40 6.56 16.64; F95 5.32 8.40 15.44; Al96 4.06 4.72 16.26; C97 2.72 3.30 16.15; H98 2.09 3.40 15.25; H99 3.22 2.33 16.07; H100 2.06 3.24 17.01; C101 4.95 5.21 17.93; H102 5.85 4.60 18.08; H103 5.28 6.25 17.92; H104 4.32 5.07 18.81; C105 4.75 5.39 14.54; H106 4.12 6.16 14.08; H107 5.76 5.80 14.61; H108 4.78 4.57 13.80", "the saddle": "O73 2.86 8.59 15.23; Si75 1.94 7.26 15.52; O80 0.51 8.03 15.92; O89 1.29 6.40 14.29; F90 1.99 6.73 17.17; F95 5.44 8.41 15.36; Al96 3.58 5.81 17.34; C97 3.22 3.95 17.71; H98 2.34 3.58 17.19; H99 4.07 3.32 17.40; H100 3.07 3.77 18.78; C101 4.81 6.99 18.25; H102 5.85 6.71 18.07; H103 4.70 8.04 17.96; H104 4.66 6.94 19.34; C105 3.63 5.93 15.21; H106 3.82 6.39 14.24; H107 4.67 5.90 15.59; H108 3.32 4.91 14.99", "the path's end": "O73 2.73 8.60 15.10; Si75 1.77 7.36 15.60; O80 0.32 8.01 15.97; O89 1.54 6.36 14.34; F90 4.85 8.83 17.82; F95 5.32 8.33 15.29; Al96 6.33 8.69 17.04; C97 7.28 7.00 17.20; H98 6.61 6.15 17.37; H99 7.85 6.79 16.29; H100 8.00 7.01 18.02; C101 7.17 10.38 16.54; H102 7.52 10.35 15.50; H103 6.46 11.21 16.62; H104 8.04 10.62 17.15; C105 2.52 6.49 17.02; H106 1.84 5.74 17.42; H107 3.44 5.99 16.72; H108 2.77 7.20 17.81"}, "notes_on_the_results": {"doubts": ["This is one patch of 1.5 nm² of one glass, whose sites differ from each other and from other patches'. It has strained small rings, and hollows about 5 Å deep. Its highest filled level lies at its back."]}, "run_times": ["search for a molecule's low forms with the learned potential OrbMol-v2, 2 runs (10 to 13 atoms): 18 s each on 8 vCPUs (AMD EPYC).", "search for the step's paths with the learned potential PET-MAD and D3(BJ) (108 atoms): 3,817 s on 16 vCPUs (AMD EPYC).", "r²SCAN+rVV10 relaxation, with the learned potential PET-MAD choosing the steps, 8 runs (95 to 108 atoms): 50 to 98 s each on 16 vCPUs (AMD EPYC, Intel Xeon).", "r²SCAN+rVV10 single point, with a search for lower electronic states, 11 runs (95 to 108 atoms): 47 to 153 s each on 16 vCPUs (AMD EPYC, Intel Xeon, Intel Xeon 6975P-C).", "r²SCAN+rVV10 relaxation of a molecule in the DFT code, with the learned potential PET-MAD choosing the steps, 3 runs (10 to 13 atoms): 21 to 46 s each on 8 vCPUs (AMD EPYC).", "r²SCAN+rVV10 single point of a molecule in the DFT code, with a search for lower electronic states, 5 runs (10 to 13 atoms): 26 to 50 s each on 8 vCPUs (AMD EPYC).", "r²SCAN+rVV10 search for saddles and their ends in the DFT code, with the learned potential PET-MAD choosing the steps (108 atoms): 1,727 s on 16 vCPUs (AMD EPYC).", "rev-vdW-DF2 single point of a molecule in the DFT code, with a search for lower electronic states, 4 runs (10 to 13 atoms): 19 to 54 s each on 8 vCPUs (AMD EPYC, Intel Xeon).", "RPBE single point of a molecule in the DFT code, with a search for lower electronic states, 4 runs (10 to 13 atoms): 11 to 35 s each on 8 vCPUs (AMD EPYC, Intel Xeon).", "HSE06-D3(BJ) single point of a molecule in the DFT code, with a search for lower electronic states, 4 runs (10 to 13 atoms): 29 to 57 s each on 8 vCPUs (AMD EPYC, Intel Xeon).", "ωB97M-V single point of a molecule in the DFT code, with a search for lower electronic states, 2 runs (10 to 13 atoms): 118 to 190 s each on 8 vCPUs (AMD EPYC, Intel Xeon).", "rev-vdW-DF2 single point, with a search for lower electronic states, 3 runs (95 to 98 atoms): 32 to 59 s each on 16 vCPUs (AMD EPYC).", "RPBE single point, with a search for lower electronic states, 3 runs (95 to 98 atoms): 28 to 36 s each on 16 vCPUs (AMD EPYC).", "HSE06-D3(BJ) single point, with a search for lower electronic states, 3 runs (95 to 98 atoms): 12 to 13 s each on one H200.", "ωB97M-V single point, with a search for lower electronic states, 3 runs (95 to 98 atoms): 22 to 24 s each on one H200.", "rev-vdW-DF2 single points on 4 structures in the DFT code, with a search for lower electronic states (108 atoms): 271 s on 16 vCPUs (AMD EPYC).", "RPBE single points on 4 structures in the DFT code, with a search for lower electronic states (108 atoms): 259 s on 16 vCPUs (AMD EPYC).", "HSE06-D3(BJ) single points on 4 structures in the DFT code, with a search for lower electronic states (108 atoms): 1,059 s on 16 vCPUs (AMD EPYC).", "ωB97M-V single points on 4 structures in the DFT code, with a search for lower electronic states (108 atoms): 1,871 s on 16 vCPUs (AMD EPYC).", "r²SCAN+rVV10 force constants by finite differences in the DFT code, 5 runs (95 to 108 atoms): 213 to 1,779 s each on 16 vCPUs (AMD EPYC, Intel Xeon).", "r²SCAN+rVV10 force constants by finite differences in the DFT code, 2 runs (10 to 13 atoms): 358 to 507 s each on 8 vCPUs (AMD EPYC, Intel Xeon).", "search for bound states with the learned potential PET-MAD and D3(BJ) (108 atoms): 353 s on 16 vCPUs (Intel Xeon).", "search for low forms with the learned potential PET-MAD and D3(BJ) (98 atoms): 1,022 s on 16 vCPUs (AMD EPYC).", "r²SCAN+rVV10 relaxation of a molecule in the DFT code, with the learned potential OrbMol-v2 choosing the steps, 2 runs (10 to 13 atoms): 20 to 28 s each on 16 vCPUs (AMD EPYC).", "a run of the DFT code that needed more memory, 2 runs (10 to 13 atoms): 31 to 49 s each on 8 vCPUs (AMD EPYC).", "ωB97M-V single point of a molecule in the DFT code, with a search for lower electronic states, 2 runs (10 to 13 atoms): 19 s each on one H200.", "single points of a molecule or a capped cluster in HSE06-D3(BJ), ωB97M-V, r²SCAN+rVV10, in a triple-zeta basis, in the DFT code, 7 runs (10 to 24 atoms): 8 to 46 s each on 8 vCPUs (AMD EPYC 9755, Intel Xeon).", "CCSD(T) of a molecule or a capped cluster in a triple-zeta basis, with MP2 in a quadruple-zeta one, in the DFT code, 2 runs (11 to 14 atoms): 30 to 45 s each on 16 vCPUs (AMD EPYC).", "CCSD(T) of a molecule or a capped cluster in a triple-zeta basis, with MP2 in a quadruple-zeta one, in the DFT code, 2 runs (10 to 13 atoms): 34 to 35 s each on 8 vCPUs (AMD EPYC 9755, Intel Xeon).", "CCSD(T) of a molecule or a capped cluster in a triple-zeta basis, with MP2 in a quadruple-zeta one, in the DFT code, 3 runs (24 atoms): 79 to 709 s each on 32 vCPUs (AMD EPYC, Intel Xeon)."]}